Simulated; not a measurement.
{"formula": "CeIrGe", "space_group": "Pnma", "property": "plasma frequency and Fermi velocity", "method": {"name": "r²SCAN", "program": "The DFT code and BoltzTraP2 26.3.1", "known_error": "In our tests on 28 metals, its plasma frequencies missed the measured ones by 13% in the median and were mostly too high, most of all in the magnets Fe and FeSn, at 1.7 and 2.6 times the measured."}, "notes": ["BoltzTraP2 interpolated the bands from 2565 irreducible k-points. The sums over the Fermi surface are at 300 K, without spin–orbit coupling. The plasma frequency is Drude's, unscreened. All electrons are taken to have one mean free path λ, which isn't calculated. Correlations that make electrons heavier are left out.", "These are the figures of the magnetic order that is given, and can change much with that order.", "Where Ce's 4f states lie at the Fermi level, their correlation can make the real velocity and plasma frequency far lower.", "The remaining notes are on the crystal's structure and ground state.", "r²SCAN leaves the 4f electron of trivalent Ce at the Fermi level, which can make an insulator a metal. A partly filled 4f shell has several states in r²SCAN, and a calculation can end in one that is up to 0.1 eV per atom above the lowest.", "r²SCAN can give a metal moments that are too large, or that the real one lacks, and can choose the wrong order."], "values": {"plasma_frequency_eV": 2.42, "rms_fermi_velocity_1e5_m_per_s": 1.89, "resistivity_times_mean_free_path_1e-16_ohm_m2": 20.9, "lowest_plasma_frequency_eV": 2.2, "highest_plasma_frequency_eV": 2.58, "resistivity_times_mean_free_path_along_best_axis_1e-16_ohm_m2": 19.1, "resistivity_times_mean_free_path_along_worst_axis_1e-16_ohm_m2": 24.0, "spin_polarisation_of_current_percent": -57}, "structure": {"cell": {"a": 7.11, "b": 4.407, "c": 7.54}, "sites": [["Ce", "4c", 0.016, 0.25, 0.1992], ["Ir", "4c", 0.2874, 0.25, 0.9109], ["Ge", "4c", 0.176, 0.25, 0.5834]], "relaxed_in": "r²SCAN", "starting_structure": "a measured one from the Crystallography Open Database"}, "ground_state": {"method": "r²SCAN", "program": "dft", "energy_above_hull_meV_per_atom": 0, "magnetic_order": "ferromagnetic"}, "notes_on_the_results": {"notes": ["The plasma frequency is 2.58 eV along b, 2.46 along a and 2.20 along c, with a root mean square of 2.42.", "The resistivity times λ is 19.1 × 10⁻¹⁶ Ω m² along a, 20.1 along b and 24.0 along c, with a harmonic mean of 20.9.", "The mean plasma frequency is 1.13 eV for the majority spin and 2.14 eV for the minority spin, which add in squares. In these sums the two spins have 0.91 and 0.32 states per eV and atom, with root-mean-square velocities of 1.03 and 3.28 × 10⁵ m/s. With one relaxation time, the current's spin polarisation is 57%, in favour of the minority spin."]}, "run_times": {"this_property": ["r²SCAN single point with band energies, 14 runs (12 atoms, 384 k-points, spin-polarised): from 2.1 min (bands at 69 k-points) to 3.2 min (bands at 513 k-points) on 16 vCPUs (AMD EPYC), summing to 39 min.", "BoltzTraP2, band interpolation and Boltzmann transport, 5 runs (12 atoms): from 5 s (21 bands, 69 irreducible k-points) to 48 s (21 bands, 2,565 irreducible k-points) on 4 vCPUs (Intel Xeon), summing to 78 s.", "Together these used 11 vCPU-hours."]}}